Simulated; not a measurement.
{"material": "amorphous SiO₂/largely crystalline HfO₂ with an oxide layer of 75% Th and 25% Al", "family": "dipole layers between amorphous silica and largely crystalline hafnia", "design": {"dopant": "Th", "codopant": "Al", "share": 25}, "added_cations_1e14_per_cm2": {"Al": 1.81, "Th": 5.44}, "method": "Learned potentials made this structure. NEP89 quenched the two films, and PET-MAD relaxed them, and then, with every mass set to 25 u, melted the middle of the stack at 5000 K, held it at 3200 K for 4.5 ps, cooled it to 1400 K in 9 ps and then to 100 K, and relaxed it. r²SCAN at 500 eV (PAW, Γ point, dipole correction) then relaxed it for up to 12 steps, towards 0.12 eV/Å. Atoms tagged 0 stayed where the potentials put them, and those tagged 2 moved as one body. The undoped stacks' and crystalline oxides' values were calculated beforehand in the DFT code, with the same PAW files. A threshold shift is the vacuum step of a blank, which is the same stack with a layer of HfO₂, less this stack's.", "check_against_measurements": "This method missed its check: for six elements, differences between mean shifts were 0.32 V off, where 0.25 was allowed and predicting no change gives 0.44. That supports a large change's direction, and not its size. The other quantities are unchecked. Measured with Al alone, in other stacks: +40 mV for each 10¹⁴/cm² (Suarez-Segovia et al., IEEE Electron Device Letters), and +0.12 V for 0.56 nm of its oxide (Zheng et al., IEEE Transactions on Electron Devices, 2022). No measured shift was compared for Th.", "limits": "There is no silicon channel, gate metal or fixed charge, and the layer was put at the interface by hand. The potentials have no explicit long-range electrostatics. PET-MAD's energies favour large dipoles more than r²SCAN's do, so it probably exaggerates differences between layers. The slab's free faces can set its gap. The melt's height is fixed by an assumed volume for each oxide, which the added thickness mostly repeats.", "note": "This is one small glass. Its step scatters from glass to glass by 0.6 to 1.2 V, depending on the layer, so only the mean of many is a prediction. A state's shares are as the DFT code divides it among the atoms, and another division would give other shares.", "zero_of_the_shifts": "The blank only adds HfO₂ to HfO₂, which should shift nothing, yet its vacuum step lies 0.26 ± 0.05 V from that of the stack with no layer, for an unknown cause. So the zero of these shifts is unsure by about that much, and those from the blank were mostly more negative than the measured ones. This layer's mean shift is negative from the blank and positive from the stack with no layer, so the calculation doesn't show which way it moves a threshold.", "threshold_shift_of_all_cells_V": {"mean": -0.252, "standard_error": 0.064, "cells": 127, "mean_from_the_stack_with_no_layer": 0.019}, "r2SCAN": {"vacuum_step_hafnia_less_silica_eV": -0.424, "slab_gap_eV": 3.789, "highest_filled_state_shares": {"O": 0.96, "Si": 0.0, "Hf": 0.04, "Al": 0.0, "Th": 0.0}, "lowest_empty_state_shares": {"O": 0.42, "Si": 0.01, "Hf": 0.49, "Al": 0.0, "Th": 0.08}, "threshold_shift_V": -0.574, "largest_force_left_eV_per_angstrom": 0.059, "dopants": {"Al": {"effective_coordination_number": 3.99, "oxygen_bond_angstrom": 1.747, "share_of_its_oxygens_on_Si": 0.25, "share_of_its_oxygens_on_Hf": 0.62}, "Th": {"effective_coordination_number": 5.2, "oxygen_bond_angstrom": 2.315, "share_of_its_oxygens_on_Si": 0.45, "share_of_its_oxygens_on_Hf": 0.61}}, "Si_O_Si_bridges": 40, "oxygens_on_one_Si": 16, "O_O_bonds": 0}, "structure_from_the_learned_potentials": {"cell_angstrom": [10.5, 10.5, 30.0], "elements": "O O Si Si Si Si O Si O O O Si O O O O O O O O Si Si Si Si O O O O O O O Si O O O O O O Si O Si O O O Si Si Si Si O O Si Si Si O O O Si O O O O O O Si Si Si O O O O O O Hf O O O Hf O Hf O O Hf Hf O Hf O O O O Hf O Hf Hf O O O O O O O O O O O O O O O O Hf O O Hf Hf O Hf O O O O Hf Hf Hf O Hf Hf Hf Hf O O O O O O Hf O O O O Hf Hf O O Hf Al Th Th Al O O Th Th O O O O O O Th O O Th O O O O O", "tags": "01000011111001110101001001000010001001101101101111101111101100010011000011211122222122212221112211222121211111121222211212121221121122211211212111111111111111111111111", "positions_angstrom": [[1.488, 1.186, 7.296], [3.537, 1.261, 10.464], [5.208, 3.607, 6.64], [2.001, 6.512, 8.861], [0.108, 1.765, 7.991], [2.524, 10.424, 7.07], [0.536, 3.631, 11.312], [9.491, 0.682, 12.32], [5.949, 1.322, 11.765], [4.932, 9.639, 10.545], [3.912, 7.85, 13.876], [10.142, 4.735, 8.29], [2.964, 9.984, 8.589], [10.029, 8.211, 10.106], [5.547, 5.872, 12.594], [0.598, 0.874, 12.236], [0.076, 7.246, 5.497], [0.871, 8.538, 12.454], [6.92, 10.474, 6.509], [4.608, 9.821, 15.5], [5.449, 0.636, 6.843], [6.545, 5.991, 6.782], [5.983, 2.945, 11.772], [3.738, 6.014, 6.505], [5.057, 3.62, 8.257], [6.472, 3.727, 10.429], [7.717, 6.801, 6.026], [5.443, 2.107, 6.163], [2.614, 6.814, 5.672], [1.752, 9.341, 6.138], [1.994, 7.288, 10.274], [5.653, 4.68, 9.32], [9.348, 0.839, 7.481], [1.266, 7.563, 7.865], [7.578, 7.902, 11.006], [9.539, 5.99, 7.47], [3.376, 6.123, 8.09], [2.904, 5.682, 12.266], [0.082, 4.762, 12.442], [9.103, 8.836, 6.612], [4.436, 9.322, 13.996], [0.092, 1.792, 9.601], [10.342, 3.314, 7.51], [0.952, 4.16, 13.643], [8.018, 3.988, 13.881], [9.23, 7.217, 6.426], [5.172, 10.423, 11.923], [3.016, 6.54, 18.002], [4.535, 5.42, 10.203], [9.224, 4.136, 9.567], [9.806, 2.912, 10.496], [4.172, 0.146, 9.468], [4.332, 5.216, 11.783], [6.808, 7.826, 15.704], [0.145, 6.2, 11.768], [8.631, 2.85, 14.79], [0.648, 7.621, 11.152], [7.96, 9.428, 8.706], [3.814, 10.454, 12.914], [8.781, 10.134, 11.301], [6.523, 4.466, 6.214], [3.907, 4.44, 6.077], [3.986, 0.092, 6.323], [8.548, 8.928, 10.207], [1.427, 7.761, 6.248], [8.323, 10.082, 7.279], [9.026, 7.405, 14.165], [4.442, 3.539, 12.008], [5.176, 6.732, 6.315], [1.083, 5.178, 8.901], [6.45, 5.825, 8.432], [5.37, 0.556, 8.462], [8.833, 0.203, 19.006], [8.7, 6.361, 18.429], [7.627, 4.591, 22.681], [3.023, 8.089, 17.516], [7.572, 7.475, 20.394], [0.672, 2.103, 15.976], [7.628, 8.372, 24.06], [0.632, 7.125, 22.479], [4.127, 4.596, 22.691], [5.878, 5.707, 22.964], [4.126, 8.375, 24.066], [1.466, 5.157, 20.507], [5.878, 0.463, 22.973], [0.628, 4.596, 22.69], [9.377, 1.826, 24.453], [7.192, 10.28, 17.351], [2.376, 1.831, 24.46], [4.127, 3.127, 24.084], [5.878, 1.828, 24.45], [0.099, 6.236, 19.475], [8.369, 4.075, 17.996], [8.981, 4.648, 12.748], [2.378, 9.523, 24.497], [2.377, 4.275, 24.503], [2.1, 2.447, 19.83], [7.235, 1.056, 19.768], [9.374, 4.271, 24.502], [0.63, 9.85, 22.68], [4.12, 1.878, 22.497], [9.236, 0.298, 13.905], [2.376, 7.08, 24.444], [5.999, 8.778, 20.91], [7.626, 1.873, 22.495], [0.842, 8.039, 19.2], [4.773, 10.433, 18.327], [6.87, 5.317, 17.134], [10.106, 7.786, 16.406], [0.349, 8.306, 14.398], [8.704, 8.968, 19.82], [4.115, 7.126, 22.48], [5.801, 8.958, 17.081], [0.629, 8.373, 24.065], [5.88, 9.519, 24.492], [2.378, 0.469, 22.978], [7.628, 9.846, 22.674], [8.316, 2.126, 17.424], [6.195, 5.848, 20.693], [4.126, 9.85, 22.68], [0.966, 8.952, 17.432], [0.627, 3.126, 24.085], [6.182, 1.451, 18.173], [9.379, 7.076, 24.432], [0.683, 3.338, 20.696], [9.377, 5.707, 22.964], [2.377, 5.713, 22.969], [9.433, 1.278, 15.782], [6.217, 3.548, 18.641], [5.88, 4.273, 24.503], [10.33, 1.061, 20.041], [2.517, 10.354, 20.85], [5.876, 7.079, 24.431], [0.629, 1.878, 22.498], [7.627, 3.124, 24.081], [3.019, 2.102, 14.325], [1.891, 0.148, 18.122], [9.376, 9.516, 24.49], [9.229, 6.195, 20.913], [5.584, 5.56, 18.858], [9.379, 0.463, 22.973], [9.862, 3.983, 19.322], [7.626, 7.119, 22.476], [8.413, 6.609, 16.26], [2.936, 6.417, 13.848], [2.991, 1.084, 16.323], [4.036, 8.773, 20.3], [1.577, 0.783, 19.72], [6.708, 3.337, 13.153], [3.715, 6.502, 19.495], [5.112, 4.094, 15.785], [2.362, 2.093, 12.296], [9.51, 4.805, 16.486], [3.083, 3.273, 16.795], [5.323, 1.988, 16.341], [1.581, 5.816, 17.768], [9.882, 10.363, 17.244], [1.459, 9.62, 15.474], [1.345, 4.368, 15.88], [3.464, 5.055, 14.804], [6.102, 7.583, 18.558], [7.134, 7.304, 13.095], [1.41, 6.686, 14.645], [5.889, 9.415, 13.071], [4.216, 5.676, 17.266], [8.914, 2.124, 11.613], [7.399, 5.286, 14.663]]}, "structure_after_r2SCAN": {"cell_angstrom": [10.5, 10.5, 30.0], "elements": "O O Si Si Si Si O Si O O O Si O O O O O O O O Si Si Si Si O O O O O O O Si O O O O O O Si O Si O O O Si Si Si Si O O Si Si Si O O O Si O O O O O O Si Si Si O O O O O O Hf O O O Hf O Hf O O Hf Hf O Hf O O O O Hf O Hf Hf O O O O O O O O O O O O O O O O Hf O O Hf Hf O Hf O O O O Hf Hf Hf O Hf Hf Hf Hf O O O O O O Hf O O O O Hf Hf O O Hf Al Th Th Al O O Th Th O O O O O O Th O O Th O O O O O", "tags": "01000011111001110101001001000010001001101101101111101111101100010011000011211122222122212221112211222121211111121222211212121221121122211211212111111111111111111111111", "positions_angstrom": [[1.488, 1.186, 7.296], [3.574, 1.292, 10.446], [5.208, 3.607, 6.64], [2.001, 6.512, 8.861], [0.108, 1.765, 7.991], [2.524, 10.424, 7.07], [0.505, 3.725, 11.33], [9.486, 0.795, 12.319], [5.945, 1.462, 11.751], [4.943, 9.683, 10.563], [4.034, 8.032, 13.895], [10.142, 4.735, 8.29], [2.964, 9.984, 8.589], [10.081, 8.366, 10.063], [5.59, 6.018, 12.528], [0.589, 0.979, 12.207], [0.076, 7.246, 5.497], [0.938, 8.661, 12.391], [6.92, 10.474, 6.509], [4.663, 10.132, 15.443], [5.449, 0.636, 6.843], [6.545, 5.991, 6.782], [5.972, 3.075, 11.79], [3.738, 6.014, 6.505], [5.057, 3.62, 8.257], [6.496, 3.785, 10.425], [7.717, 6.801, 6.026], [5.443, 2.107, 6.163], [2.614, 6.814, 5.672], [1.752, 9.341, 6.138], [2.023, 7.349, 10.234], [5.653, 4.68, 9.32], [9.348, 0.839, 7.481], [1.266, 7.563, 7.865], [7.627, 7.966, 10.994], [9.539, 5.99, 7.47], [3.376, 6.123, 8.09], [2.943, 5.901, 12.238], [0.043, 4.927, 12.399], [9.103, 8.836, 6.612], [4.475, 9.536, 13.981], [0.088, 1.848, 9.604], [10.342, 3.314, 7.51], [0.915, 4.457, 13.638], [7.988, 4.216, 13.841], [9.23, 7.217, 6.426], [5.142, 10.579, 11.885], [3.106, 7.018, 17.924], [4.529, 5.452, 10.172], [9.212, 4.172, 9.556], [9.802, 2.974, 10.5], [4.172, 0.146, 9.468], [4.35, 5.362, 11.769], [6.883, 8.199, 15.627], [0.127, 6.327, 11.658], [8.629, 3.114, 14.77], [0.687, 7.744, 11.1], [7.96, 9.428, 8.706], [3.786, 10.594, 12.876], [8.779, 10.214, 11.323], [6.523, 4.466, 6.214], [3.907, 4.44, 6.077], [3.986, 0.092, 6.323], [8.577, 9.006, 10.212], [1.427, 7.761, 6.248], [8.323, 10.082, 7.279], [9.089, 7.609, 14.125], [4.435, 3.68, 12.001], [5.176, 6.732, 6.315], [1.083, 5.178, 8.901], [6.45, 5.825, 8.432], [5.37, 0.556, 8.462], [8.928, 0.734, 18.98], [8.818, 6.794, 18.332], [7.798, 5.24, 22.588], [3.121, 8.561, 17.43], [7.688, 8.008, 20.297], [0.7, 2.439, 15.914], [7.799, 9.021, 23.967], [0.803, 7.775, 22.386], [4.298, 5.246, 22.598], [6.049, 6.357, 22.872], [4.296, 9.024, 23.973], [1.59, 5.673, 20.376], [6.049, 1.113, 22.88], [0.798, 5.245, 22.598], [9.548, 2.476, 24.36], [7.271, 10.748, 17.229], [2.547, 2.48, 24.368], [4.298, 3.776, 23.991], [6.048, 2.478, 24.358], [0.195, 6.722, 19.371], [8.436, 4.511, 17.964], [8.937, 4.816, 12.67], [2.548, 10.173, 24.404], [2.548, 4.925, 24.411], [2.165, 2.963, 19.679], [7.271, 1.502, 19.729], [9.545, 4.921, 24.409], [0.801, 10.499, 22.588], [4.291, 2.527, 22.405], [9.256, 0.48, 13.919], [2.547, 7.73, 24.351], [6.147, 9.323, 20.803], [7.797, 2.523, 22.402], [0.987, 8.501, 19.144], [4.864, 10.827, 18.264], [6.958, 5.764, 17.101], [10.16, 8.212, 16.349], [0.382, 8.613, 14.356], [8.834, 9.46, 19.69], [4.286, 7.775, 22.387], [5.918, 9.378, 16.994], [0.8, 9.023, 23.972], [6.05, 10.168, 24.399], [2.548, 1.118, 22.885], [7.798, 10.495, 22.581], [8.434, 2.536, 17.443], [6.325, 6.37, 20.615], [4.296, 10.5, 22.588], [1.032, 9.376, 17.371], [0.798, 3.776, 23.992], [6.242, 1.866, 18.116], [9.549, 7.726, 24.34], [0.816, 3.881, 20.615], [9.548, 6.356, 22.872], [2.548, 6.363, 22.876], [9.474, 1.593, 15.766], [6.216, 3.978, 18.507], [6.051, 4.922, 24.41], [10.421, 1.541, 20.041], [2.669, 10.946, 20.761], [6.046, 7.728, 24.338], [0.8, 2.528, 22.405], [7.798, 3.774, 23.988], [3.018, 2.33, 14.218], [1.946, 0.589, 18.061], [9.547, 10.166, 24.398], [9.37, 6.773, 20.826], [5.655, 6.038, 18.813], [9.55, 1.112, 22.881], [9.944, 4.466, 19.27], [7.796, 7.769, 22.384], [8.498, 6.993, 16.199], [2.959, 6.667, 13.806], [3.069, 1.419, 16.235], [4.162, 9.312, 20.231], [1.657, 1.292, 19.634], [6.693, 3.498, 13.155], [3.811, 6.996, 19.418], [5.172, 4.474, 15.822], [2.363, 2.212, 12.232], [9.549, 5.168, 16.409], [3.134, 3.611, 16.728], [5.379, 2.343, 16.272], [1.672, 6.291, 17.663], [9.95, 10.756, 17.248], [1.524, 9.96, 15.388], [1.372, 4.707, 15.856], [3.478, 5.322, 14.771], [6.221, 8.041, 18.481], [7.126, 7.507, 13.101], [1.458, 7.006, 14.616], [5.91, 9.639, 13.052], [4.299, 6.138, 17.199], [8.887, 2.213, 11.608], [7.369, 5.523, 14.604]]}, "run_times": ["melt and quench of 2 cells with the learned potential PET-MAD, 64 runs (167 atoms): 3,600 to 5,682 s each on 4 vCPUs (AMD EPYC).", "r²SCAN relaxation, 127 runs (167 atoms): 162 to 1,112 s each on 16 vCPUs (AMD EPYC, Intel Xeon).", "HSE06 single point, 4 runs (167 atoms): 688 to 862 s each on 16 vCPUs (AMD EPYC, Intel Xeon)."]}